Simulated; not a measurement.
{"formula": "ScInS3", "space_group": "Cmc2_1", "property": "Raman spectrum", "method": {"name": "harmonic modes at Γ, from force constants by displacements in r²SCAN+rVV10, and Born charges and Raman tensors by perturbation theory in r²SCAN, with Placzek's formula for a powder's areas at 532 nm and 300 K, off resonance", "program": "The DFT code, with our own scripts for the modes, their symmetries and their areas", "known_error": "In our tests on 40 insulators, half of 110 measured Raman lines were met within 1.4%, and nine in ten within 7%; the line of largest area was the one that is measured strongest in 8 of 10 crystals (whose spectra we took from memory), and no efficiency was set against a measured one."}, "notes": ["Strongest means of largest area. Widths aren't calculated, and a narrow line may stand taller.", "Only a few kinds of bond are examined in naming a mode's motion, so it may also stretch others.", "The remaining notes are on the crystal's structure and ground state.", "The gap in r²SCAN+rVV10 is typically 20 to 30% too narrow, by our tests."], "caution": "Some of these results are doubtful; see the notes after them.", "values": {"lines_allowed_by_symmetry": 27, "strongest_line_cm-1": 307, "strongest_line_percent_of_area": 22, "strongest_line_efficiency_1e-9_per_cm_per_sr": 830, "total_efficiency_1e-9_per_cm_per_sr": 3800, "lines": [{"frequency_cm-1": 46, "symmetry": "A1", "area_percent_of_strongest": null, "kinetic_energy_and_motion": "In 76%, S 22%"}, {"frequency_cm-1": 48, "symmetry": "A2", "area_percent_of_strongest": null, "kinetic_energy_and_motion": "In 71%, S 23%"}, {"frequency_cm-1": 58, "symmetry": "B2", "area_percent_of_strongest": 5, "kinetic_energy_and_motion": "In 61%, S 32%"}, {"frequency_cm-1": 86, "symmetry": "B1", "area_percent_of_strongest": 12, "kinetic_energy_and_motion": "In 39%, S 32%, Sc 29%"}, {"frequency_cm-1": 88, "symmetry": "B2", "area_percent_of_strongest": 7, "kinetic_energy_and_motion": "In 41%, S 33%, Sc 26%"}, {"frequency_cm-1": 95, "symmetry": "A2", "area_percent_of_strongest": "<1", "kinetic_energy_and_motion": "Sc 49%, S 38%"}, {"frequency_cm-1": 124, "symmetry": "A1", "area_percent_of_strongest": 32, "kinetic_energy_and_motion": "S 60%, Sc 21%, In 19%"}, {"frequency_cm-1": 144, "symmetry": "A1", "area_percent_of_strongest": 46, "kinetic_energy_and_motion": "Sc 49%, S 45%"}, {"frequency_cm-1": 182, "symmetry": "B2", "area_percent_of_strongest": "<1", "kinetic_energy_and_motion": "S 82%, Sc 17%"}, {"frequency_cm-1": 189, "symmetry": "B1", "area_percent_of_strongest": 57, "kinetic_energy_and_motion": "S 86%; stretches Sc–S"}, {"frequency_cm-1": 192, "symmetry": "A2", "area_percent_of_strongest": "<1", "kinetic_energy_and_motion": "S 95%; stretches Sc–S"}, {"frequency_cm-1": 206, "symmetry": "A1", "area_percent_of_strongest": 28, "kinetic_energy_and_motion": "S 85%"}, {"frequency_cm-1": 228, "symmetry": "A1", "area_percent_of_strongest": 50, "kinetic_energy_and_motion": "S 60%, Sc 35%"}, {"frequency_cm-1": 240, "symmetry": "B2", "area_percent_of_strongest": 7, "kinetic_energy_and_motion": "S 77%"}, {"frequency_cm-1": 249, "symmetry": "B2", "area_percent_of_strongest": 3, "kinetic_energy_and_motion": "S 76%, Sc 17%"}, {"frequency_cm-1": 251, "symmetry": "B1", "area_percent_of_strongest": 13, "kinetic_energy_and_motion": "S 60%, Sc 39%; stretches Sc–S"}, {"frequency_cm-1": 253, "symmetry": "A2", "area_percent_of_strongest": "<1", "kinetic_energy_and_motion": "S 61%, Sc 39%; stretches Sc–S"}, {"frequency_cm-1": 262, "symmetry": "A1", "area_percent_of_strongest": 13, "kinetic_energy_and_motion": "S 57%, Sc 22%, In 21%; stretches Sc–S"}, {"frequency_cm-1": 264, "symmetry": "B2", "area_percent_of_strongest": 1, "kinetic_energy_and_motion": "Sc 64%, S 29%"}, {"frequency_cm-1": 306, "symmetry": "B2", "area_percent_of_strongest": 34, "kinetic_energy_and_motion": "S 67%, In 20%; stretches In–S"}, {"frequency_cm-1": 307, "symmetry": "A1", "area_percent_of_strongest": 100, "kinetic_energy_and_motion": "S 83%; stretches In–S"}, {"frequency_cm-1": 316, "symmetry": "A2", "area_percent_of_strongest": 4, "kinetic_energy_and_motion": "S 84%, In 16%; stretches In–S"}, {"frequency_cm-1": 317, "symmetry": "B1", "area_percent_of_strongest": 15, "kinetic_energy_and_motion": "S 84%, In 15%; stretches In–S"}, {"frequency_cm-1": 321, "symmetry": "A1", "area_percent_of_strongest": 11, "kinetic_energy_and_motion": "S 69%, Sc 23%; stretches Sc–S"}, {"frequency_cm-1": 336, "symmetry": "B2", "area_percent_of_strongest": 4, "kinetic_energy_and_motion": "S 76%, Sc 23%; stretches Sc–S"}, {"frequency_cm-1": 368, "symmetry": "B2", "area_percent_of_strongest": "<1", "kinetic_energy_and_motion": "S 91%; stretches In–S and Sc–S"}, {"frequency_cm-1": 372, "symmetry": "A1", "area_percent_of_strongest": 9, "kinetic_energy_and_motion": "S 82%; stretches In–S and Sc–S"}], "optical_modes_by_where_symmetry_allows_them": {"Raman": "5A2", "Raman and infrared": "9A1 + 4B1 + 9B2"}, "mean_electronic_permittivity": 6.19}, "structure": {"cell": {"a": 3.87, "b": 19.009, "c": 6.332}, "sites": [["Sc", "4a", 0, 0.1698, 0], ["In", "4a", 0, 0.3897, 0.0615], ["S", "4a", 0, 0.0602, 0.7466], ["S", "4a", 0, 0.2738, 0.2669], ["S", "4a", 0, 0.3924, 0.682]], "relaxed_in": "r²SCAN+rVV10", "starting_structure": "a calculated one from the Alexandria database"}, "ground_state": {"method": "r²SCAN+rVV10", "program": "dft", "energy_above_hull_meV_per_atom": 52, "magnetic_order": "none"}, "notes_on_the_results": {"notes": ["Its lines under 50 cm⁻¹ aren't counted among the strongest, in the shares or in the efficiencies. They lie close to the laser's own line, and their areas go nearly as the inverse square of an unsure frequency. As calculated, and in percent of the strongest line above 50 cm⁻¹, those areas are 74 at 46 and 23 at 48 cm⁻¹.", "A spectrum might not resolve the strongest and the line at 306.0 cm⁻¹. As one line, they would have an efficiency of 1109 × 10⁻⁹ per cm and steradian, but only vibrations that symmetry makes equal count as one line here.", "In the vibration at 307 cm⁻¹, with the largest move of an atom taken as 0.1 Å, the first-order changes of length include +0.01 to +0.07 Å for In–S (2.40 to 2.56 Å long, and changing most at 2.45) and −0.05 to +0.07 Å for Sc–S (2.54 to 2.66 Å long, and changing most at 2.63).", "For the three strongest lines above 50 cm⁻¹, the sites with at least 15% of the kinetic energy are: S1 (71%) in the A1 line at 307 cm⁻¹; S2 (74%) in the B1 line at 189 cm⁻¹; S2 (57%) and Sc (35%) in the A1 line at 228 cm⁻¹. An element's sites are numbered in the structure's order.", "With a least direct gap of only 2.07 eV in r²SCAN+rVV10, the Raman strengths are rough, and in our test a gap of 1.2 eV gave ZnO the wrong strongest line. They grow fast as a gap narrows, so any error in the gap shows in them, and a laser of 2.33 eV that is near the real gap, or above it, gives other strengths, by resonance.", "Polar modes are given at their transverse frequencies, with only the Raman area that is scattered within about 15 cm⁻¹ of those. Their longitudinal and oblique waves scatter at other frequencies, up to 406 cm⁻¹, and are left out of the lines, the total and the shares.", "A separate calculation of its harmonic spectrum, by frozen waves, found no imaginary mode at its own wavevectors."]}, "run_times": {"this_property": ["r²SCAN+rVV10 finite-difference Γ-point phonons with their ground state (10 atoms, 60 k-points): 35 s on 16 vCPUs (AMD EPYC).", "r²SCAN DFPT permittivity and Born charges with their ground state (10 atoms, 60 k-points, further k-points of its own for the field's response): 79 s on 4 vCPUs (Intel Xeon Platinum 8375C).", "r²SCAN DFPT Raman tensors and χ⁽²⁾ with their ground state (10 atoms, 36 k-points, 243-point k-mesh for the density and further k-points of its own for the field's response): 8 s on one H100 GPU.", "Together these used 15 vCPU-minutes and 8 s of an H100."]}}